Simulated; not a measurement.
{"formula": "LaOBr", "space_group": "P4/nmm", "property": "an insulator's gap by self-consistent GW, with excitons in the screening", "method": {"name": "QSGW with the vertex, starting from the crystal as relaxed in r²SCAN", "program": "VASP 6.6.1; our DFT code", "as_run": ["QSGW with the vertex, by VASP on top of our DFT code's G₀W₀, on the structure that r²SCAN relaxed in our DFT code, without spin–orbit coupling or phonons. Starting from HSE06, the levels and orbitals are iterated in both G and the screening, first plainly and then with the attraction between electrons and holes in the screening."], "by_quantity": ["band gap, least direct gap: QSGW with the vertex"], "in_general": "Quasiparticle self-consistent GW, with a vertex that adds the attraction between electrons and holes to its screening, and so removes most of plain QSGW's excess. A like method missed measured gaps by 0.3 eV on average over 101 crystals (Großmann and colleagues, 2025). Spin–orbit coupling and phonons, which both narrow gaps, are left out. Our DFT code calculates the first step and VASP the further cycles. Our own scripts extrapolate the first step in plane waves and k-points, add the cycles' change, corrected for their coarse mesh, and interpolate onto denser bands.", "caveats": ["The vertex's step is from 8 k-points, with 22 filled bands and 56 empty ones. The numerical error is about ±0.22 eV, its largest part from the vertex's bands and cycles."]}, "notes": ["QSGW with the vertex, by VASP on top of our DFT code's G₀W₀, on the structure that r²SCAN relaxed in our DFT code, without spin–orbit coupling or phonons. Starting from HSE06, the levels and orbitals are iterated in both G and the screening, first plainly and then with the attraction between electrons and holes in the screening.", "The attraction between electrons and holes makes the electrons screen more strongly, and that is what narrows the gap."], "structure": {"origin_choice": 2, "cell": {"a": 4.142, "c": 7.647}, "sites": [["La", "2c", 0.25, 0.25, 0.1572], ["O", "2a", 0.75, 0.25, 0], ["Br", "2c", 0.25, 0.25, 0.6427]], "relaxed_in": "r²SCAN", "starting_structure": "a measured one from the Crystallography Open Database"}, "values": {"band_gap_by_QSGW_with_the_vertex_in_eV": 6.65, "least_direct_gap_by_QSGW_with_the_vertex_in_eV": 6.65}, "notes_on_the_results": {"notes": ["Band gap by QSGW with the vertex: 6.65 eV, direct, at Γ.", "Between the two edge states HSE06 gives a gap of 5.30 eV, one step of GW from it gives 6.78, QSGW gives 7.17 and QSGW with the vertex gives 6.65."], "on_the_method": {"uncertainty_of_the_calculation": {"band gap": "0.22 eV"}}}, "run_times": {"this_calculation": ["Our DFT code, G₀W₀@HSE06 quasiparticle energies with their ground state, 2 runs (6 atoms, 322 bands, 100 eV screening cutoff): 1.8 min (32 k-points) and 2.7 min (64 k-points) on 4 vCPUs (Intel Xeon).", "Our DFT code, G₀W₀@r²SCAN quasiparticle energies with their ground state, 4 runs (6 atoms, 4 k-points): from 8 s (322 bands, 100 eV screening cutoff) to 2.1 min (1,283 bands, 260 eV screening cutoff) on 4 vCPUs, summing to 3.3 min.", "Our DFT code, r²SCAN single point with band energies, 2 runs (6 atoms, 64 k-points): 4 s (bands at 8 k-points) and 4 s (bands at 1 k-point) on 4 vCPUs."]}}